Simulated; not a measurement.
{"formula": "Ge2TeS", "space_group": "P2_1/m", "property": "vacancy", "of": {"defect": "S vacancy", "charge": 0}, "method": {"name": "r²SCAN supercell, relaxed in a fixed cell", "program": "dft", "known_error": "In 25 pure metals the vacancy's energy was 0.3 eV from the measured one on average and up to 1.1 eV off, and five vacancies other than O's in compounds with a gap were 0.2 to 1.1 eV too low; no alloy or metallic compound was checked, and of magnetic compounds only two oxides, whose O vacancies were 0.3 and 0.9 eV too high."}, "notes": ["It is in a supercell of 64 atoms that repeats every 12.0 Å.", "In the compound the chemical potential of S is at most its element's, and wherever it is lower, the vacancy costs less by as much.", "Only the neutral defect was calculated, though in a crystal with a gap a charged one may cost less.", "The values leave out spin–orbit coupling."], "caution": "Some of these results are doubtful; see the notes after them.", "values": {"formation_energy_with_its_atom_put_in_its_element_eV": 1.39, "the_same_with_no_atom_moved_eV": 2.31, "element_as": "orthorhombic S₈ (space group Fddd)", "change_of_net_moment_muB": 0.0}, "structure": {"cell": {"a": 5.981, "b": 4.016, "c": 8.498, "beta": 98.33}, "sites": [["Ge", "2e", 0.226, 0.25, 0.4589], ["Ge", "2e", 0.2253, 0.25, 0.9159], ["Te", "2e", 0.7213, 0.25, 0.8564], ["S", "2e", 0.8316, 0.25, 0.3676]], "relaxed_in": "r²SCAN", "starting_structure": "a calculated one from the Alexandria database"}, "ground_state": {"method": "r²SCAN", "program": "dft", "energy_above_hull_meV_per_atom": 106, "magnetic_order": "none"}, "notes_on_the_results": {"notes": ["Another defect let the crystal relax to a form that is 6 meV per atom lower, so the crystal is unstable at 0 K.", "Relaxing moves the nearest atoms: 3 Ge by 0.30 to 0.71 Å inwards. The distances that shorten by 0.4 Å or more, to under 3.6 Å, are 4 Ge–Te from 3.40 to 2.80 Å, 4 Ge–S from 3.12 to 2.45 Å, 2 Ge–Ge from 3.52 to 2.85 Å and 1 Ge–Ge from 4.02 to 2.86 Å.", "The crystal's gap in r²SCAN is 0.59 eV, and the vacancy leaves no level deep in it, and no free electrons or holes. Its filled levels lie in the valence band or near it, so any electrons that it frees lie that low, which doesn't rule out a deep donor.", "The vacancy is set against the supercell relaxed without it, which lies 0.12 eV under the undistorted crystal. A learned potential (PET-OMat) gave DFT its first guess. It also pushed the atoms around this vacancy to look for other minima, and the lowest that it reached in that way led DFT to the same energy as another starting structure. From the undistorted crystal, DFT reached the same energy.", "The remaining notes are on the crystal's structure and ground state.", "Without spin–orbit coupling, a narrow gap in r²SCAN of a compound of Sb, Te, Hg or Tl can be too wide as well as too narrow."]}, "run_times": {"this_property": ["The learned potential PET-OMat, relaxations of a supercell with a vacancy (63 atoms, 1 defect position): 54 s on 16 vCPUs (AMD EPYC).", "r²SCAN relaxation in a fixed cell, 4 runs (9 k-points): from 61 s (64 atoms, 7 steps) to 1.8 min (63 atoms, 12 steps) on 16 vCPUs, summing to 5.2 min.", "r²SCAN single point, 9 runs: from 29 s to 2.6 min (both of those: 63 atoms, 9 k-points, spin-polarised) on 16 vCPUs, summing to 8.3 min.", "r²SCAN single point, 2 runs (8 atoms): 8 s (72 k-points) and 18 s (256 k-points) on 4 vCPUs (AMD EPYC).", "Together these used 3.9 vCPU-hours.", "Its runs, timed or not, include those on the perfect crystal, but not any shared ones behind its element's energy."]}}